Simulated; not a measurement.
{"material": "amorphous Be₀.₅Ta₀.₅O₁.₅N₀.₁₇ on GaN", "family": "amorphous insulators on GaN and silicon carbide", "design": {"channel": "GaN", "host": "Be", "guest": "Ta", "share": 0.5, "nitrogen": 0.1}, "what": "one periodic stack of amorphous Be₀.₅Ta₀.₅O₁.₅N₀.₁₇ and GaN(0001), with two interfaces", "formula": "Be22Ga120Ta22H18N128O74", "method": "Quenched from the melt with the learned potential PET-MAD, and partly relaxed in r²SCAN with the channel's inner planes held. The barriers use this stack's line-up, HSE06 edges for the channel, and dielectric-dependent PBE0 edges for the vibrating glass. The channel is two mirrored halves, whose backs are capped with hydrogen and face each other across a gap.", "check_against_measurements": {"summary": "Barriers for holes were compared with 18 photoemission values from three groups, mostly of simple oxides on GaN. A change of insulator within one group's values was 0.63 eV off, against 1.03 eV for predicting no change, but among the metal oxides alone it was hardly better than predicting no change. Barriers for electrons failed the same check (1.6 eV off, no better than no change), and oxynitrides, the interface's own dipole and the other properties are unchecked.", "properties": {"barrier for holes": {"bar": "missed, with an error in a change of 0.63 eV, where 0.5 was allowed and predicting no change gives 1.03", "least_change_taken_as_resolved": "0.65 eV"}}, "failed": {"barrier for electrons": "an error in a change of 1.63 eV, against a bar of 0.50 and 1.60 for predicting no change"}}, "known_limit": "Against 12 measured cases on GaN and SiC, ten of this method's conduction edges were within about 0.8 eV, as often high as low. MgO's was about 3 eV too low, and that of an oxide of Al and Ti 1.5 eV too high. So a change in the barrier for electrons between insulators was no better than predicting none.", "caveats": ["By our own rule, a cell is partly crystallised if its cations' strongest Bragg peak is over half a perfect crystal's. Glassy ones have 0.15 to 0.4 of it, and some lie between.", "The hybrid's gaps of these glasses can miss those of real films by about 2 eV either way. Silica's is 9.9 eV against a measured 8.9 (Afanas'ev and Stesmans, 2000), and MgO's barriers on GaN are 2.3 eV for holes and 0.1 for electrons, against a measured 1.2 and 2.8 (Supardan and colleagues, 2019)."], "against_photoemission": "This very pair wasn't compared. In the check's Ta₂O₅ on GaN, the insulator's conduction edge over the channel's valence edge is 0.78 eV above one group's measured value, and the barrier for holes is 0.44 eV above one group's measured value. Nitrogen moves the valence edge, and this design may miss by another amount.", "quench_ps": 14.1, "partly_crystallised": false, "strongest_bragg_peak_of_the_cations": 0.213, "barriers_ev": {"electrons": 1.241, "holes": 0.907}, "r2scan_gap_at_one_k_point_ev": 1.765, "largest_force_left_ev_angstrom": 0.072, "structure_from_learned_potential": {"lattice_angstrom": [[9.567, 5.524, 0.0], [-9.567, 5.524, 0.0], [0.0, 0.0, 45.659]], "sites_fractional": [["Ga", 0.0045, 0.5034, 0.6092], ["Ga", 0.179, 0.836, 0.6131], ["Ga", 0.9943, 0.9979, 0.6149], ["Ga", 0.1665, 0.3372, 0.6138], ["Ga", 0.3299, 0.6634, 0.615], ["Ga", 0.3284, 0.1649, 0.6153], ["Ga", 0.4968, 0.502, 0.6154], ["Ga", 0.6638, 0.8283, 0.6148], ["Ga", 0.5058, 0.0043, 0.6145], ["Ga", 0.6709, 0.3347, 0.6169], ["Ga", 0.8395, 0.6683, 0.6133], ["Ga", 0.8381, 0.1733, 0.6104], ["N", 0.1713, 0.6692, 0.5981], ["N", 0.3416, 0.0079, 0.6], ["N", 0.1615, 0.1656, 0.6013], ["N", 0.3336, 0.5006, 0.5992], ["N", 0.499, 0.8329, 0.6017], ["N", 0.5005, 0.3338, 0.6034], ["N", 0.6701, 0.6651, 0.6009], ["N", 0.8289, 0.9985, 0.6003], ["N", 0.6686, 0.1717, 0.5995], ["N", 0.832, 0.4999, 0.5997], ["N", 0.0081, 0.8368, 0.6012], ["N", 0.0041, 0.3364, 0.5973], ["Ga", 0.1683, 0.6675, 0.5564], ["Ga", 0.335, 0.0016, 0.5576], ["Ga", 0.1659, 0.1667, 0.5581], ["Ga", 0.3332, 0.5002, 0.5574], ["Ga", 0.4995, 0.8331, 0.5583], ["Ga", 0.5004, 0.3335, 0.559], ["Ga", 0.6666, 0.666, 0.5579], ["Ga", 0.8326, 0.9992, 0.5575], ["Ga", 0.6663, 0.1677, 0.5573], ["Ga", 0.8319, 0.4992, 0.5572], ["Ga", 0.0015, 0.834, 0.5579], ["Ga", 0.0012, 0.3336, 0.5559], ["N", 0.0, 0.5, 0.5436], ["N", 0.1667, 0.8333, 0.5436], ["N", 0.0, 0.0, 0.5436], ["N", 0.1667, 0.3333, 0.5436], ["N", 0.3333, 0.6667, 0.5436], ["N", 0.3333, 0.1667, 0.5436], ["N", 0.5, 0.5, 0.5436], ["N", 0.6667, 0.8333, 0.5436], ["N", 0.5, 0.0, 0.5436], ["N", 0.6667, 0.3333, 0.5436], ["N", 0.8333, 0.6667, 0.5436], ["N", 0.8333, 0.1667, 0.5436], ["Ga", 0.0, 0.5, 0.5007], ["Ga", 0.1667, 0.8333, 0.5007], ["Ga", 0.0, 0.0, 0.5007], ["Ga", 0.1667, 0.3333, 0.5007], ["Ga", 0.3333, 0.6667, 0.5007], ["Ga", 0.3333, 0.1667, 0.5007], ["Ga", 0.5, 0.5, 0.5007], ["Ga", 0.6667, 0.8333, 0.5007], ["Ga", 0.5, 0.0, 0.5007], ["Ga", 0.6667, 0.3333, 0.5007], ["Ga", 0.8333, 0.6667, 0.5007], ["Ga", 0.8333, 0.1667, 0.5007], ["N", 0.1667, 0.6667, 0.4867], ["N", 0.3333, 1.0, 0.4867], ["N", 0.1667, 0.1667, 0.4867], ["N", 0.3333, 0.5, 0.4867], ["N", 0.5, 0.8333, 0.4867], ["N", 0.5, 0.3333, 0.4867], ["N", 0.6667, 0.6667, 0.4867], ["N", 0.8333, 1.0, 0.4867], ["N", 0.6667, 0.1667, 0.4867], ["N", 0.8333, 0.5, 0.4867], ["N", 0.0, 0.8333, 0.4867], ["N", 1.0, 0.3333, 0.4867], ["Ga", 0.1667, 0.6667, 0.4439], ["Ga", 0.3333, 1.0, 0.4439], ["Ga", 0.1667, 0.1667, 0.4439], ["Ga", 0.3333, 0.5, 0.4439], ["Ga", 0.5, 0.8333, 0.4439], ["Ga", 0.5, 0.3333, 0.4439], ["Ga", 0.6667, 0.6667, 0.4439], ["Ga", 0.8333, 1.0, 0.4439], ["Ga", 0.6667, 0.1667, 0.4439], ["Ga", 0.8333, 0.5, 0.4439], ["Ga", 0.0, 0.8333, 0.4439], ["Ga", 1.0, 0.3333, 0.4439], ["N", 0.0, 0.5, 0.4298], ["N", 0.1667, 0.8333, 0.4298], ["N", 0.0, 0.0, 0.4298], ["N", 0.1667, 0.3333, 0.4298], ["N", 0.3333, 0.6667, 0.4298], ["N", 0.3333, 0.1667, 0.4298], ["N", 0.5, 0.5, 0.4298], ["N", 0.6667, 0.8333, 0.4298], ["N", 0.5, 0.0, 0.4298], ["N", 0.6667, 0.3333, 0.4298], ["N", 0.8333, 0.6667, 0.4298], ["N", 0.8333, 0.1667, 0.4298], ["Ga", 0.0, 0.5, 0.387], ["Ga", 0.1667, 0.8333, 0.387], ["Ga", 0.0, 0.0, 0.387], ["Ga", 0.1667, 0.3333, 0.387], ["Ga", 0.3333, 0.6667, 0.387], ["Ga", 0.3333, 0.1667, 0.387], ["Ga", 0.5, 0.5, 0.387], ["Ga", 0.6667, 0.8333, 0.387], ["Ga", 0.5, 0.0, 0.387], ["Ga", 0.6667, 0.3333, 0.387], ["Ga", 0.8333, 0.6667, 0.387], ["Ga", 0.8333, 0.1667, 0.387], ["N", 0.1667, 0.6667, 0.373], ["N", 0.3333, 1.0, 0.373], ["N", 0.1667, 0.1667, 0.373], ["N", 0.3333, 0.5, 0.373], ["N", 0.5, 0.8333, 0.373], ["N", 0.5, 0.3333, 0.373], ["N", 0.6667, 0.6667, 0.373], ["N", 0.8333, 1.0, 0.373], ["N", 0.6667, 0.1667, 0.373], ["N", 0.8333, 0.5, 0.373], ["N", 0.0, 0.8333, 0.373], ["N", 1.0, 0.3333, 0.373], ["H", 0.3333, 1.0, 0.3506], ["H", 0.1667, 0.1667, 0.3506], ["H", 0.3333, 0.5, 0.3506], ["H", 0.5, 0.8333, 0.3506], ["H", 0.6667, 0.6667, 0.3506], ["H", 0.6667, 0.1667, 0.3506], ["H", 0.8333, 0.5, 0.3506], ["H", 0.0, 0.8333, 0.3506], ["H", 1.0, 0.3333, 0.3506], ["Ga", 0.0025, 0.5003, 0.0004], ["Ga", 0.1686, 0.836, 0.9995], ["Ga", 0.0022, 1.0, 0.9998], ["Ga", 0.1659, 0.3321, 0.0021], ["Ga", 0.3316, 0.6652, 0.0014], ["Ga", 0.3358, 0.1662, 0.9965], ["Ga", 0.4961, 0.5026, 0.9951], ["Ga", 0.6709, 0.8337, 0.0011], ["Ga", 0.5024, 0.9989, 0.001], ["Ga", 0.6717, 0.3343, 0.0005], ["Ga", 0.8365, 0.6668, 0.0014], ["Ga", 0.8368, 0.1667, 0.9996], ["N", 0.1662, 0.6686, 0.0146], ["N", 0.3369, 0.0028, 0.0136], ["N", 0.1702, 0.1659, 0.0132], ["N", 0.3345, 0.4996, 0.0144], ["N", 0.5016, 0.8307, 0.014], ["N", 0.5008, 0.3357, 0.0108], ["N", 0.6647, 0.6625, 0.0128], ["N", 0.8371, 0.0013, 0.0148], ["N", 0.6696, 0.1659, 0.0139], ["N", 0.837, 0.5002, 0.0152], ["N", 0.0019, 0.8352, 0.0143], ["N", 0.9995, 0.3338, 0.0149], ["Ga", 0.1662, 0.6669, 0.057], ["Ga", 0.3336, 0.0009, 0.0564], ["Ga", 0.1675, 0.1661, 0.0564], ["Ga", 0.3345, 0.5002, 0.0568], ["Ga", 0.5003, 0.8328, 0.057], ["Ga", 0.4994, 0.334, 0.0552], ["Ga", 0.6654, 0.665, 0.0561], ["Ga", 0.8345, 0.0006, 0.0571], ["Ga", 0.6676, 0.1668, 0.0567], ["Ga", 0.8342, 0.5, 0.0573], ["Ga", 0.0005, 0.8338, 0.0569], ["Ga", 0.9997, 0.3336, 0.0572], ["N", 0.0, 0.5, 0.0709], ["N", 0.1667, 0.8333, 0.0709], ["N", 0.0, 0.0, 0.0709], ["N", 0.1667, 0.3333, 0.0709], ["N", 0.3333, 0.6667, 0.0709], ["N", 0.3333, 0.1667, 0.0709], ["N", 0.5, 0.5, 0.0709], ["N", 0.6667, 0.8333, 0.0709], ["N", 0.5, 0.0, 0.0709], ["N", 0.6667, 0.3333, 0.0709], ["N", 0.8333, 0.6667, 0.0709], ["N", 0.8333, 0.1667, 0.0709], ["Ga", 0.0, 0.5, 0.1138], ["Ga", 0.1667, 0.8333, 0.1138], ["Ga", 0.0, 0.0, 0.1138], ["Ga", 0.1667, 0.3333, 0.1138], ["Ga", 0.3333, 0.6667, 0.1138], ["Ga", 0.3333, 0.1667, 0.1138], ["Ga", 0.5, 0.5, 0.1138], ["Ga", 0.6667, 0.8333, 0.1138], ["Ga", 0.5, 0.0, 0.1138], ["Ga", 0.6667, 0.3333, 0.1138], ["Ga", 0.8333, 0.6667, 0.1138], ["Ga", 0.8333, 0.1667, 0.1138], ["N", 0.1667, 0.6667, 0.1278], ["N", 0.3333, 1.0, 0.1278], ["N", 0.1667, 0.1667, 0.1278], ["N", 0.3333, 0.5, 0.1278], ["N", 0.5, 0.8333, 0.1278], ["N", 0.5, 0.3333, 0.1278], ["N", 0.6667, 0.6667, 0.1278], ["N", 0.8333, 1.0, 0.1278], ["N", 0.6667, 0.1667, 0.1278], ["N", 0.8333, 0.5, 0.1278], ["N", 0.0, 0.8333, 0.1278], ["N", 1.0, 0.3333, 0.1278], ["Ga", 0.1667, 0.6667, 0.1706], ["Ga", 0.3333, 1.0, 0.1706], ["Ga", 0.1667, 0.1667, 0.1706], ["Ga", 0.3333, 0.5, 0.1706], ["Ga", 0.5, 0.8333, 0.1706], ["Ga", 0.5, 0.3333, 0.1706], ["Ga", 0.6667, 0.6667, 0.1706], ["Ga", 0.8333, 1.0, 0.1706], ["Ga", 0.6667, 0.1667, 0.1706], ["Ga", 0.8333, 0.5, 0.1706], ["Ga", 0.0, 0.8333, 0.1706], ["Ga", 1.0, 0.3333, 0.1706], ["N", 0.0, 0.5, 0.1847], ["N", 0.1667, 0.8333, 0.1847], ["N", 0.0, 0.0, 0.1847], ["N", 0.1667, 0.3333, 0.1847], ["N", 0.3333, 0.6667, 0.1847], ["N", 0.3333, 0.1667, 0.1847], ["N", 0.5, 0.5, 0.1847], ["N", 0.6667, 0.8333, 0.1847], ["N", 0.5, 0.0, 0.1847], ["N", 0.6667, 0.3333, 0.1847], ["N", 0.8333, 0.6667, 0.1847], ["N", 0.8333, 0.1667, 0.1847], ["Ga", 0.0, 0.5, 0.2275], ["Ga", 0.1667, 0.8333, 0.2275], ["Ga", 0.0, 0.0, 0.2275], ["Ga", 0.1667, 0.3333, 0.2275], ["Ga", 0.3333, 0.6667, 0.2275], ["Ga", 0.3333, 0.1667, 0.2275], ["Ga", 0.5, 0.5, 0.2275], ["Ga", 0.6667, 0.8333, 0.2275], ["Ga", 0.5, 0.0, 0.2275], ["Ga", 0.6667, 0.3333, 0.2275], ["Ga", 0.8333, 0.6667, 0.2275], ["Ga", 0.8333, 0.1667, 0.2275], ["N", 0.1667, 0.6667, 0.2415], ["N", 0.3333, 1.0, 0.2415], ["N", 0.1667, 0.1667, 0.2415], ["N", 0.3333, 0.5, 0.2415], ["N", 0.5, 0.8333, 0.2415], ["N", 0.5, 0.3333, 0.2415], ["N", 0.6667, 0.6667, 0.2415], ["N", 0.8333, 1.0, 0.2415], ["N", 0.6667, 0.1667, 0.2415], ["N", 0.8333, 0.5, 0.2415], ["N", 0.0, 0.8333, 0.2415], ["N", 1.0, 0.3333, 0.2415], ["H", 0.3333, 1.0, 0.2639], ["H", 0.1667, 0.1667, 0.2639], ["H", 0.3333, 0.5, 0.2639], ["H", 0.5, 0.8333, 0.2639], ["H", 0.6667, 0.6667, 0.2639], ["H", 0.6667, 0.1667, 0.2639], ["H", 0.8333, 0.5, 0.2639], ["H", 0.0, 0.8333, 0.2639], ["H", 1.0, 0.3333, 0.2639], ["N", 0.1733, 0.0304, 0.9077], ["Ta", 0.5108, 0.9672, 0.9217], ["Ta", 0.7164, 0.1745, 0.677], ["O", 0.4471, 0.6932, 0.7479], ["Be", 0.3002, 0.5014, 0.9487], ["O", 0.0146, 0.9986, 0.9578], ["O", 0.9829, 0.0005, 0.8591], ["O", 0.0841, 0.1201, 0.7048], ["O", 0.4683, 0.1857, 0.7677], ["O", 0.4681, 0.5271, 0.654], ["O", 0.0284, 0.8071, 0.8694], ["O", 0.5945, 0.4643, 0.8151], ["O", 0.5162, 0.9851, 0.9613], ["Be", 0.7272, 0.5597, 0.8347], ["Be", 0.9495, 0.5955, 0.7943], ["Ta", 0.1427, 0.5046, 0.78], ["Be", 0.3089, 0.4919, 0.6665], ["O", 0.3291, 0.9585, 0.7003], ["Ta", 0.1795, 0.7011, 0.9384], ["Ta", 0.8746, 0.5058, 0.6751], ["N", 0.9035, 0.9151, 0.7966], ["Ta", 0.8132, 0.5034, 0.9369], ["O", 0.049, 0.1867, 0.816], ["O", 0.8673, 0.3663, 0.9106], ["O", 0.307, 0.4733, 0.7023], ["O", 0.2444, 0.7035, 0.7734], ["O", 0.0126, 0.5002, 0.9576], ["Be", 0.1573, 0.7635, 0.7592], ["O", 0.4747, 0.8551, 0.8027], ["O", 0.7553, 0.6456, 0.7539], ["Be", 0.207, 0.2672, 0.802], ["Be", 0.159, 0.9954, 0.945], ["Be", 0.7979, 0.9381, 0.6671], ["O", 0.5775, 0.0472, 0.6535], ["O", 0.3193, 0.6444, 0.6555], ["O", 0.1635, 0.356, 0.9622], ["O", 0.456, 0.5165, 0.9557], ["O", 0.4754, 0.9295, 0.7491], ["O", 0.9433, 0.3722, 0.6933], ["Be", 0.5392, 0.5193, 0.7903], ["Ta", 0.3025, 0.7756, 0.6829], ["Be", 0.8744, 0.6282, 0.7416], ["N", 0.8665, 0.23, 0.8537], ["O", 0.2035, 0.4689, 0.9166], ["O", 0.547, 0.129, 0.8279], ["Ta", 0.0977, 0.9702, 0.7752], ["Ta", 0.6894, 0.7934, 0.882], ["Be", 0.4119, 0.7992, 0.7714], ["O", 0.5932, 0.6299, 0.7037], ["O", 0.8657, 0.8787, 0.9056], ["O", 0.7138, 0.3515, 0.9614], ["O", 0.0676, 0.8708, 0.6894], ["O", 0.0157, 0.5058, 0.6492], ["N", 0.4955, 0.1142, 0.9081], ["O", 0.1614, 0.3693, 0.6533], ["O", 0.09, 0.4349, 0.7435], ["Ta", 0.7485, 0.7942, 0.77], ["Ta", 0.8523, 0.9982, 0.9379], ["O", 0.8492, 0.6482, 0.9619], ["O", 0.001, 0.5487, 0.8617], ["Be", 0.0159, 0.3594, 0.6617], ["O", 0.6656, 0.8074, 0.6555], ["O", 0.7023, 0.4019, 0.8528], ["O", 0.1991, 0.1627, 0.7716], ["O", 0.9858, 0.4798, 0.7996], ["Ta", 0.0114, 0.3268, 0.9349], ["O", 0.4072, 0.23, 0.8675], ["Be", 0.9556, 0.8237, 0.6671], ["Ta", 0.9366, 0.8267, 0.8341], ["Ta", 0.6073, 0.9919, 0.8248], ["Be", 0.266, 0.3992, 0.8963], ["O", 0.1527, 0.6384, 0.7044], ["O", 0.8755, 0.6672, 0.6547], ["O", 0.9318, 0.9419, 0.6537], ["N", 0.7129, 0.3431, 0.6596], ["O", 0.9516, 0.9115, 0.7421], ["O", 0.3524, 0.2593, 0.8103], ["Ta", 0.2147, 0.0578, 0.6911], ["Ta", 0.4467, 0.5424, 0.7293], ["O", 0.6226, 0.1634, 0.7134], ["Ta", 0.501, 0.2736, 0.8337], ["O", 0.8776, 0.641, 0.8169], ["O", 0.312, 0.1397, 0.9558], ["O", 0.3329, 0.8046, 0.912], ["O", 0.2793, 0.1307, 0.6544], ["Be", 0.5746, 0.6614, 0.671], ["N", 0.7463, 0.7126, 0.8517], ["O", 0.4531, 0.427, 0.7618], ["O", 0.2505, 0.8397, 0.6493], ["O", 0.2961, 0.6421, 0.9612], ["O", 0.1228, 0.907, 0.8114], ["O", 0.9847, 0.1836, 0.9068], ["O", 0.6827, 0.9629, 0.9113], ["O", 0.6639, 0.4944, 0.9178], ["Be", 0.0282, 0.9314, 0.8894], ["O", 0.7209, 0.8647, 0.9619], ["O", 0.941, 0.1475, 0.7595], ["O", 0.7621, 0.052, 0.8024], ["O", 0.9978, 0.675, 0.7639], ["O", 0.8759, 0.215, 0.6498], ["O", 0.1897, 0.3373, 0.8668], ["O", 0.6186, 0.8905, 0.857], ["Be", 0.5404, 0.8494, 0.7297], ["O", 0.2363, 0.4212, 0.7953], ["Ta", 0.8496, 0.3774, 0.8688], ["Be", 0.3801, 0.26, 0.7736], ["Be", 0.0678, 0.4806, 0.7138], ["Ta", 0.3554, 0.1759, 0.9119], ["O", 0.5536, 0.6476, 0.9017], ["Be", 0.9165, 0.0941, 0.794], ["Ta", 0.9148, 0.0498, 0.726], ["O", 0.7076, 0.8944, 0.7402], ["O", 0.0122, 0.6445, 0.9138], ["O", 0.7984, 0.0419, 0.6918], ["O", 0.4782, 0.8257, 0.6981], ["O", 0.3762, 0.3654, 0.9097], ["O", 0.5958, 0.679, 0.7921], ["Be", 0.5204, 0.5082, 0.9227], ["Be", 0.0247, 0.6759, 0.8805], ["N", 0.1718, 0.8428, 0.958], ["Ta", 0.0168, 0.1919, 0.858], ["Ta", 0.4491, 0.0792, 0.7348], ["O", 0.8556, 0.5517, 0.7128], ["N", 0.8774, 0.1711, 0.9586], ["O", 0.2157, 0.9218, 0.7533], ["O", 0.3554, 0.1781, 0.7179]]}, "structure_after_r2scan": {"lattice_angstrom": [[9.567, 5.524, 0.0], [-9.567, 5.524, 0.0], [0.0, 0.0, 45.659]], "sites_fractional": [["Ga", 0.0021, 0.5013, 0.6096], ["Ga", 0.1782, 0.8341, 0.6135], ["Ga", 0.9928, 0.9957, 0.6154], ["Ga", 0.1642, 0.3351, 0.6145], ["Ga", 0.328, 0.6615, 0.6155], ["Ga", 0.3261, 0.1623, 0.6157], ["Ga", 0.4944, 0.4995, 0.6159], ["Ga", 0.6616, 0.8259, 0.6152], ["Ga", 0.5038, 0.0018, 0.615], ["Ga", 0.6691, 0.3322, 0.6173], ["Ga", 0.8368, 0.6656, 0.6133], ["Ga", 0.8361, 0.1707, 0.6107], ["N", 0.1692, 0.6667, 0.5984], ["N", 0.3402, 0.0061, 0.6002], ["N", 0.1601, 0.1641, 0.6016], ["N", 0.3315, 0.4987, 0.5996], ["N", 0.4972, 0.8308, 0.6019], ["N", 0.4985, 0.3315, 0.6037], ["N", 0.6675, 0.663, 0.6011], ["N", 0.8274, 0.9959, 0.6006], ["N", 0.6669, 0.1694, 0.5998], ["N", 0.83, 0.4976, 0.5998], ["N", 0.0065, 0.8346, 0.6015], ["N", 0.0023, 0.3346, 0.5976], ["Ga", 0.1681, 0.6672, 0.5567], ["Ga", 0.335, 0.0015, 0.5577], ["Ga", 0.1656, 0.1667, 0.5583], ["Ga", 0.3328, 0.5, 0.5577], ["Ga", 0.4992, 0.8329, 0.5584], ["Ga", 0.5001, 0.3332, 0.5592], ["Ga", 0.6662, 0.6658, 0.558], ["Ga", 0.8324, 0.9989, 0.5577], ["Ga", 0.6661, 0.1675, 0.5575], ["Ga", 0.8317, 0.499, 0.5573], ["Ga", 0.0015, 0.8339, 0.558], ["Ga", 0.0013, 0.3335, 0.5561], ["N", 0.0, 0.5, 0.5436], ["N", 0.1667, 0.8333, 0.5436], ["N", 0.0, 0.0, 0.5436], ["N", 0.1667, 0.3333, 0.5436], ["N", 0.3333, 0.6667, 0.5436], ["N", 0.3333, 0.1667, 0.5436], ["N", 0.5, 0.5, 0.5436], ["N", 0.6667, 0.8333, 0.5436], ["N", 0.5, 0.0, 0.5436], ["N", 0.6667, 0.3333, 0.5436], ["N", 0.8333, 0.6667, 0.5436], ["N", 0.8333, 0.1667, 0.5436], ["Ga", 0.0, 0.5, 0.5007], ["Ga", 0.1667, 0.8333, 0.5007], ["Ga", 0.0, 0.0, 0.5007], ["Ga", 0.1667, 0.3333, 0.5007], ["Ga", 0.3333, 0.6667, 0.5007], ["Ga", 0.3333, 0.1667, 0.5007], ["Ga", 0.5, 0.5, 0.5007], ["Ga", 0.6667, 0.8333, 0.5007], ["Ga", 0.5, 0.0, 0.5007], ["Ga", 0.6667, 0.3333, 0.5007], ["Ga", 0.8333, 0.6667, 0.5007], ["Ga", 0.8333, 0.1667, 0.5007], ["N", 0.1667, 0.6667, 0.4867], ["N", 0.3333, 1.0, 0.4867], ["N", 0.1667, 0.1667, 0.4867], ["N", 0.3333, 0.5, 0.4867], ["N", 0.5, 0.8333, 0.4867], ["N", 0.5, 0.3333, 0.4867], ["N", 0.6667, 0.6667, 0.4867], ["N", 0.8333, 1.0, 0.4867], ["N", 0.6667, 0.1667, 0.4867], ["N", 0.8333, 0.5, 0.4867], ["N", 0.0, 0.8333, 0.4867], ["N", 1.0, 0.3333, 0.4867], ["Ga", 0.1667, 0.6667, 0.4439], ["Ga", 0.3333, 1.0, 0.4439], ["Ga", 0.1667, 0.1667, 0.4439], ["Ga", 0.3333, 0.5, 0.4439], ["Ga", 0.5, 0.8333, 0.4439], ["Ga", 0.5, 0.3333, 0.4439], ["Ga", 0.6667, 0.6667, 0.4439], ["Ga", 0.8333, 1.0, 0.4439], ["Ga", 0.6667, 0.1667, 0.4439], ["Ga", 0.8333, 0.5, 0.4439], ["Ga", 0.0, 0.8333, 0.4439], ["Ga", 1.0, 0.3333, 0.4439], ["N", 0.0, 0.5, 0.4298], ["N", 0.1667, 0.8333, 0.4298], ["N", 0.0, 0.0, 0.4298], ["N", 0.1667, 0.3333, 0.4298], ["N", 0.3333, 0.6667, 0.4298], ["N", 0.3333, 0.1667, 0.4298], ["N", 0.5, 0.5, 0.4298], ["N", 0.6667, 0.8333, 0.4298], ["N", 0.5, 0.0, 0.4298], ["N", 0.6667, 0.3333, 0.4298], ["N", 0.8333, 0.6667, 0.4298], ["N", 0.8333, 0.1667, 0.4298], ["Ga", 0.0, 0.5, 0.387], ["Ga", 0.1667, 0.8333, 0.387], ["Ga", 0.0, 0.0, 0.387], ["Ga", 0.1667, 0.3333, 0.387], ["Ga", 0.3333, 0.6667, 0.387], ["Ga", 0.3333, 0.1667, 0.387], ["Ga", 0.5, 0.5, 0.387], ["Ga", 0.6667, 0.8333, 0.387], ["Ga", 0.5, 0.0, 0.387], ["Ga", 0.6667, 0.3333, 0.387], ["Ga", 0.8333, 0.6667, 0.387], ["Ga", 0.8333, 0.1667, 0.387], ["N", 0.1667, 0.6667, 0.373], ["N", 0.3333, 1.0, 0.373], ["N", 0.1667, 0.1667, 0.373], ["N", 0.3333, 0.5, 0.373], ["N", 0.5, 0.8333, 0.373], ["N", 0.5, 0.3333, 0.373], ["N", 0.6667, 0.6667, 0.373], ["N", 0.8333, 1.0, 0.373], ["N", 0.6667, 0.1667, 0.373], ["N", 0.8333, 0.5, 0.373], ["N", 0.0, 0.8333, 0.373], ["N", 1.0, 0.3333, 0.373], ["H", 0.3333, 1.0, 0.3506], ["H", 0.1667, 0.1667, 0.3506], ["H", 0.3333, 0.5, 0.3506], ["H", 0.5, 0.8333, 0.3506], ["H", 0.6667, 0.6667, 0.3506], ["H", 0.6667, 0.1667, 0.3506], ["H", 0.8333, 0.5, 0.3506], ["H", 0.0, 0.8333, 0.3506], ["H", 1.0, 0.3333, 0.3506], ["Ga", 0.0008, 0.5, 0.0006], ["Ga", 0.1672, 0.8362, 0.9999], ["Ga", 0.001, 0.0002, 0.0001], ["Ga", 0.1645, 0.3327, 0.0023], ["Ga", 0.3308, 0.666, 0.0016], ["Ga", 0.3343, 0.1668, 0.9971], ["Ga", 0.4945, 0.5037, 0.9956], ["Ga", 0.6702, 0.8349, 0.0015], ["Ga", 0.5008, 0.9989, 0.0009], ["Ga", 0.6706, 0.3347, 0.0008], ["Ga", 0.8349, 0.6667, 0.0016], ["Ga", 0.8362, 0.1673, 0.9999], ["N", 0.1651, 0.6686, 0.0147], ["N", 0.3359, 0.0033, 0.0137], ["N", 0.1691, 0.1666, 0.0135], ["N", 0.3331, 0.5003, 0.0147], ["N", 0.5008, 0.8313, 0.0142], ["N", 0.5, 0.3365, 0.011], ["N", 0.6641, 0.6636, 0.013], ["N", 0.837, 0.0022, 0.0151], ["N", 0.6682, 0.1658, 0.0138], ["N", 0.8361, 0.5005, 0.0153], ["N", 0.0005, 0.8351, 0.0145], ["N", 0.9987, 0.3346, 0.0152], ["Ga", 0.166, 0.6669, 0.057], ["Ga", 0.3336, 0.0009, 0.0564], ["Ga", 0.1673, 0.1662, 0.0565], ["Ga", 0.3342, 0.5003, 0.0569], ["Ga", 0.5001, 0.833, 0.057], ["Ga", 0.4992, 0.3341, 0.0553], ["Ga", 0.6654, 0.6652, 0.0562], ["Ga", 0.8344, 0.0008, 0.0572], ["Ga", 0.6673, 0.1666, 0.0567], ["Ga", 0.8341, 0.5001, 0.0573], ["Ga", 0.0002, 0.8338, 0.0569], ["Ga", 0.9995, 0.3336, 0.0573], ["N", 0.0, 0.5, 0.0709], ["N", 0.1667, 0.8333, 0.0709], ["N", 0.0, 0.0, 0.0709], ["N", 0.1667, 0.3333, 0.0709], ["N", 0.3333, 0.6667, 0.0709], ["N", 0.3333, 0.1667, 0.0709], ["N", 0.5, 0.5, 0.0709], ["N", 0.6667, 0.8333, 0.0709], ["N", 0.5, 0.0, 0.0709], ["N", 0.6667, 0.3333, 0.0709], ["N", 0.8333, 0.6667, 0.0709], ["N", 0.8333, 0.1667, 0.0709], ["Ga", 0.0, 0.5, 0.1138], ["Ga", 0.1667, 0.8333, 0.1138], ["Ga", 0.0, 0.0, 0.1138], ["Ga", 0.1667, 0.3333, 0.1138], ["Ga", 0.3333, 0.6667, 0.1138], ["Ga", 0.3333, 0.1667, 0.1138], ["Ga", 0.5, 0.5, 0.1138], ["Ga", 0.6667, 0.8333, 0.1138], ["Ga", 0.5, 0.0, 0.1138], ["Ga", 0.6667, 0.3333, 0.1138], ["Ga", 0.8333, 0.6667, 0.1138], ["Ga", 0.8333, 0.1667, 0.1138], ["N", 0.1667, 0.6667, 0.1278], ["N", 0.3333, 1.0, 0.1278], ["N", 0.1667, 0.1667, 0.1278], ["N", 0.3333, 0.5, 0.1278], ["N", 0.5, 0.8333, 0.1278], ["N", 0.5, 0.3333, 0.1278], ["N", 0.6667, 0.6667, 0.1278], ["N", 0.8333, 1.0, 0.1278], ["N", 0.6667, 0.1667, 0.1278], ["N", 0.8333, 0.5, 0.1278], ["N", 0.0, 0.8333, 0.1278], ["N", 1.0, 0.3333, 0.1278], ["Ga", 0.1667, 0.6667, 0.1706], ["Ga", 0.3333, 1.0, 0.1706], ["Ga", 0.1667, 0.1667, 0.1706], ["Ga", 0.3333, 0.5, 0.1706], ["Ga", 0.5, 0.8333, 0.1706], ["Ga", 0.5, 0.3333, 0.1706], ["Ga", 0.6667, 0.6667, 0.1706], ["Ga", 0.8333, 1.0, 0.1706], ["Ga", 0.6667, 0.1667, 0.1706], ["Ga", 0.8333, 0.5, 0.1706], ["Ga", 0.0, 0.8333, 0.1706], ["Ga", 1.0, 0.3333, 0.1706], ["N", 0.0, 0.5, 0.1847], ["N", 0.1667, 0.8333, 0.1847], ["N", 0.0, 0.0, 0.1847], ["N", 0.1667, 0.3333, 0.1847], ["N", 0.3333, 0.6667, 0.1847], ["N", 0.3333, 0.1667, 0.1847], ["N", 0.5, 0.5, 0.1847], ["N", 0.6667, 0.8333, 0.1847], ["N", 0.5, 0.0, 0.1847], ["N", 0.6667, 0.3333, 0.1847], ["N", 0.8333, 0.6667, 0.1847], ["N", 0.8333, 0.1667, 0.1847], ["Ga", 0.0, 0.5, 0.2275], ["Ga", 0.1667, 0.8333, 0.2275], ["Ga", 0.0, 0.0, 0.2275], ["Ga", 0.1667, 0.3333, 0.2275], ["Ga", 0.3333, 0.6667, 0.2275], ["Ga", 0.3333, 0.1667, 0.2275], ["Ga", 0.5, 0.5, 0.2275], ["Ga", 0.6667, 0.8333, 0.2275], ["Ga", 0.5, 0.0, 0.2275], ["Ga", 0.6667, 0.3333, 0.2275], ["Ga", 0.8333, 0.6667, 0.2275], ["Ga", 0.8333, 0.1667, 0.2275], ["N", 0.1667, 0.6667, 0.2415], ["N", 0.3333, 1.0, 0.2415], ["N", 0.1667, 0.1667, 0.2415], ["N", 0.3333, 0.5, 0.2415], ["N", 0.5, 0.8333, 0.2415], ["N", 0.5, 0.3333, 0.2415], ["N", 0.6667, 0.6667, 0.2415], ["N", 0.8333, 1.0, 0.2415], ["N", 0.6667, 0.1667, 0.2415], ["N", 0.8333, 0.5, 0.2415], ["N", 0.0, 0.8333, 0.2415], ["N", 1.0, 0.3333, 0.2415], ["H", 0.3333, 1.0, 0.2639], ["H", 0.1667, 0.1667, 0.2639], ["H", 0.3333, 0.5, 0.2639], ["H", 0.5, 0.8333, 0.2639], ["H", 0.6667, 0.6667, 0.2639], ["H", 0.6667, 0.1667, 0.2639], ["H", 0.8333, 0.5, 0.2639], ["H", 0.0, 0.8333, 0.2639], ["H", 1.0, 0.3333, 0.2639], ["N", 0.1704, 0.032, 0.9083], ["Ta", 0.505, 0.962, 0.9217], ["Ta", 0.7126, 0.1696, 0.6777], ["O", 0.4448, 0.6829, 0.7487], ["Be", 0.2954, 0.5006, 0.9492], ["O", 0.0121, 0.9989, 0.9585], ["O", 0.9732, 0.995, 0.8601], ["O", 0.0786, 0.11, 0.7059], ["O", 0.4614, 0.1756, 0.7682], ["O", 0.4651, 0.5221, 0.6546], ["O", 0.0291, 0.8089, 0.8704], ["O", 0.5884, 0.4617, 0.8168], ["O", 0.5099, 0.9765, 0.9614], ["Be", 0.722, 0.5551, 0.8363], ["Be", 0.941, 0.5863, 0.796], ["Ta", 0.1317, 0.4952, 0.7808], ["Be", 0.3051, 0.4859, 0.6673], ["O", 0.3217, 0.948, 0.7014], ["Ta", 0.1751, 0.7013, 0.939], ["Ta", 0.8676, 0.5019, 0.6757], ["N", 0.8971, 0.9075, 0.7977], ["Ta", 0.8084, 0.5028, 0.9369], ["O", 0.0451, 0.1801, 0.8166], ["O", 0.8641, 0.3662, 0.9107], ["O", 0.3054, 0.4659, 0.7032], ["O", 0.2372, 0.6937, 0.7737], ["O", 0.0093, 0.4997, 0.9581], ["Be", 0.1484, 0.7535, 0.7601], ["O", 0.466, 0.8478, 0.8037], ["O", 0.747, 0.6366, 0.7554], ["Be", 0.2016, 0.2604, 0.8021], ["Be", 0.1542, 0.9963, 0.9455], ["Be", 0.7946, 0.9357, 0.6674], ["O", 0.5746, 0.0426, 0.6541], ["O", 0.3145, 0.6376, 0.6559], ["O", 0.1608, 0.3562, 0.9626], ["O", 0.4522, 0.5177, 0.9565], ["O", 0.4679, 0.9191, 0.7499], ["O", 0.9315, 0.364, 0.6937], ["Be", 0.5335, 0.5141, 0.7916], ["Ta", 0.2947, 0.7664, 0.6835], ["Be", 0.8659, 0.6193, 0.7429], ["N", 0.8689, 0.2324, 0.8546], ["O", 0.2007, 0.4694, 0.917], ["O", 0.5442, 0.1253, 0.8298], ["Ta", 0.092, 0.9633, 0.7761], ["Ta", 0.6869, 0.7936, 0.8832], ["Be", 0.4039, 0.7913, 0.7727], ["O", 0.5926, 0.6252, 0.7041], ["O", 0.8632, 0.8764, 0.9067], ["O", 0.7129, 0.3516, 0.9617], ["O", 0.0622, 0.8601, 0.6895], ["O", 0.0077, 0.499, 0.6497], ["N", 0.4894, 0.1112, 0.9098], ["O", 0.1558, 0.3648, 0.6541], ["O", 0.0718, 0.4258, 0.7445], ["Ta", 0.741, 0.7869, 0.771], ["Ta", 0.8497, 0.9995, 0.9382], ["O", 0.8453, 0.6461, 0.9622], ["O", 0.0055, 0.5524, 0.8627], ["Be", 0.0089, 0.3544, 0.6618], ["O", 0.6617, 0.8042, 0.6561], ["O", 0.7003, 0.4011, 0.8538], ["O", 0.1953, 0.156, 0.7726], ["O", 0.9792, 0.4724, 0.8021], ["Ta", 0.0087, 0.3276, 0.9349], ["O", 0.408, 0.2318, 0.869], ["Be", 0.9509, 0.8185, 0.667], ["Ta", 0.9309, 0.8208, 0.8353], ["Ta", 0.5997, 0.9853, 0.8256], ["Be", 0.2631, 0.3998, 0.8967], ["O", 0.1426, 0.6275, 0.7043], ["O", 0.8689, 0.6621, 0.6547], ["O", 0.9285, 0.9382, 0.6542], ["N", 0.707, 0.3384, 0.6602], ["O", 0.9427, 0.9017, 0.7433], ["O", 0.3476, 0.2533, 0.8114], ["Ta", 0.2081, 0.0495, 0.6914], ["Ta", 0.4466, 0.534, 0.7297], ["O", 0.618, 0.1552, 0.7141], ["Ta", 0.4981, 0.2707, 0.8349], ["O", 0.8709, 0.635, 0.8184], ["O", 0.3083, 0.1404, 0.9565], ["O", 0.325, 0.8027, 0.9119], ["O", 0.2735, 0.1242, 0.6548], ["Be", 0.5717, 0.6569, 0.6716], ["N", 0.7439, 0.7079, 0.8538], ["O", 0.4505, 0.4203, 0.7631], ["O", 0.2517, 0.837, 0.6494], ["O", 0.292, 0.6421, 0.9616], ["O", 0.1171, 0.9006, 0.8123], ["O", 0.9824, 0.1828, 0.9074], ["O", 0.6825, 0.9637, 0.9119], ["O", 0.6557, 0.4916, 0.9189], ["Be", 0.0256, 0.9316, 0.8898], ["O", 0.7198, 0.8675, 0.9625], ["O", 0.9349, 0.1384, 0.7605], ["O", 0.7573, 0.0453, 0.8041], ["O", 0.989, 0.6631, 0.7652], ["O", 0.8709, 0.2093, 0.6501], ["O", 0.1872, 0.3367, 0.8673], ["O", 0.6109, 0.8859, 0.8581], ["Be", 0.532, 0.8375, 0.7308], ["O", 0.2291, 0.4141, 0.7951], ["Ta", 0.8518, 0.3814, 0.8689], ["Be", 0.3768, 0.2538, 0.7749], ["Be", 0.0532, 0.4717, 0.7147], ["Ta", 0.352, 0.1768, 0.913], ["O", 0.5508, 0.6498, 0.9032], ["Be", 0.9102, 0.0849, 0.7952], ["Ta", 0.9078, 0.0411, 0.7271], ["O", 0.701, 0.8879, 0.7409], ["O", 0.0064, 0.6443, 0.9146], ["O", 0.7947, 0.0377, 0.6924], ["O", 0.4677, 0.8124, 0.6992], ["O", 0.372, 0.367, 0.9107], ["O", 0.5901, 0.6743, 0.7936], ["Be", 0.5151, 0.5082, 0.9237], ["Be", 0.0272, 0.6783, 0.8815], ["N", 0.1679, 0.8432, 0.9585], ["Ta", 0.0155, 0.1897, 0.8584], ["Ta", 0.4435, 0.0697, 0.7354], ["O", 0.8479, 0.5451, 0.7136], ["N", 0.8769, 0.1726, 0.9591], ["O", 0.2067, 0.9111, 0.7542], ["O", 0.3485, 0.1675, 0.7183]]}, "definitions": "The barrier for holes is the channel's valence edge less the insulator's, and that for electrons is the insulator's conduction edge less the channel's. By our own rule, the glass's valence edge passes over one filled level for every 20 anions, which in oxides usually puts it 0.2 to 0.7 eV under the highest, and with nitrogen can put it further. Its conduction edge passes over up to as many empty levels that are spread over fewer than ten atoms.", "run_times": ["r²SCAN and HSE06 on the channel's crystal (4 atoms): 11 s on 16 vCPUs (Intel Xeon).", "melt, quench and vibrations of the glass with PET-MAD, 6 runs (112 atoms): 2,240 to 4,378 s each on 4 vCPUs (AMD EPYC).", "r²SCAN relaxation of the glass in the DFT code, 6 runs (112 atoms): 217 to 335 s each on 16 vCPUs (Intel Xeon).", "levels of the glass in the DFT code, once with HSE06 and twice with dielectric-dependent PBE0, 6 runs (112 atoms): 156 to 356 s each on 16 vCPUs (AMD EPYC, Intel Xeon).", "melt and quench of the insulator on the channel with PET-MAD, 10 runs (294 atoms): 914 to 3,107 s each on 16 vCPUs (AMD EPYC, Intel Xeon).", "r²SCAN relaxation of the stack in the DFT code, 10 runs (384 atoms): 375 to 1,155 s each on 16 vCPUs (AMD EPYC, Intel Xeon)."]}